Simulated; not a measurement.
{"formula": "Ta2VPt3", "space_group": "Pmma", "property": "altermagnetism and spin splitting", "method": {"name": "r²SCAN", "program": "dft", "known_error": "Its classing of a given order agreed with a second analysis for all 137 antiferromagnets in our tests, so it is as sure as the calculated order and structure."}, "notes": ["The values leave out spin–orbit coupling.", "The remaining notes are on the crystal's structure and ground state.", "r²SCAN can give a metal moments that are too large, or that the real one lacks, and can choose the wrong order."], "values": {"is_altermagnet": false, "largest_spin_moment_within_a_sphere_μB": 1.67}, "structure": {"cell": {"a": 13.721, "b": 2.78, "c": 4.92}, "sites": [["Ta", "4i", 0.0861, 0, 0.1688], ["V", "2e", 0.25, 0, 0.5031], ["Pt", "2f", 0.25, 0.5, 0.9961], ["Pt", "4j", 0.0842, 0.5, 0.6625]], "relaxed_in": "r²SCAN", "starting_structure": "a calculated one, made by putting other elements into a structure from the Materials Project or the Crystallography Open Database and relaxing it with the learned potential PET-OMat"}, "ground_state": {"method": "r²SCAN", "program": "dft", "energy_above_hull_meV_per_atom": 0, "magnetic_order": "antiferromagnetic"}, "notes_on_the_results": {"notes": ["In the calculated order, spins are opposed in all of the V–V pairs at 2.78 Å. The real crystal's pattern can be another.", "It isn't an altermagnet, since a translation takes one spin's atoms to the other's, which makes the two spins' bands the same at every k-point. None of the orders that were searched is one."]}}